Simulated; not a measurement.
{"formula": "K2Cu2GeBr6", "space_group": "C2/m", "property": "band gap", "method": {"name": "HSE06, without phonons or spin–orbit coupling, but for the values that name the coupling", "program": "dft", "known_error": "In our tests on 80 compounds of Cu or Ag, HSE06 missed the measured gap by 0.35 eV on average, and was usually too narrow."}, "notes": ["HSE06's band edges were sought on its k-mesh, at points where the ground state's bands lie at or near their edges, and where its own levels pointed to a narrower gap. So a place that symmetry doesn't fix is usually taken from those bands, and is only rough.", "Coordinates of k are in the reciprocal axes of the conventional cell.", "The remaining notes are on the crystal's structure and ground state.", "r²SCAN binds monovalent Cu in halides too weakly against divalent Cu and the metal, by 0.3 to 0.5 eV for each Cu atom in our tests against measurement. So it makes the real CuCl, CuBr and CuI unstable, and halides with less Cu too stable."], "structure": {"cell": {"a": 13.149, "b": 7.61, "c": 7.596, "beta": 121.46}, "sites": [["K", "4i", 0.2383, 0, 0.7101], ["Cu", "4i", 0.4518, 0, 0.3038], ["Ge", "2a", 0, 0, 0], ["Br", "4i", 0.2423, 0, 0.1388], ["Br", "8j", 0.0574, 0.247, 0.3105]], "relaxed_in": "r²SCAN+rVV10", "starting_structure": "a calculated one from the Alexandria database"}, "values": {"band_gap_eV": 2.52, "gap_type": "indirect", "valence_top_at": "near k = (0, 0.34, 0.49)", "conduction_bottom_at": "zone-boundary point k = (0, 0, 0.5)", "least_direct_gap_eV": 2.7, "least_direct_gap_at": "zone-boundary point k = (0, 0, 0.5)", "band_gap_with_spin_orbit_eV": 2.51}, "ground_state": {"method": "r²SCAN+rVV10", "program": "dft", "energy_above_hull_meV_per_atom": 71, "band_gap_eV": 1.59, "magnetic_order": "none"}, "notes_on_the_results": {"notes": ["At their nearest, the two edges' k-points lie 0.28 Å⁻¹ apart.", "The gap with spin–orbit coupling is HSE06's, less the 0.01 eV that the coupling takes from the gap in r²SCAN on this structure."]}, "run_times": {"this_property": ["HSE06 single point with band energies (11 atoms, 3×3×3 k-mesh, bands at 8 k-points): 31 s on 16 vCPUs (Intel Xeon).", "r²SCAN single point, 2 runs (11 atoms): 6 s (3×3×3 k-mesh) and 15 s (5×5×5 k-mesh) on 4 vCPUs (Intel Xeon).", "r²SCAN single point with band energies (11 atoms, 3×3×3 k-mesh, bands at 76 k-points): 10 s on 16 vCPUs (Intel Xeon).", "r²SCAN single point with band energies, 4 runs (11 atoms, 3×3×3 k-mesh): from 7 s (bands at 8 k-points) to 11 s (bands at 32 k-points) on 4 vCPUs (Intel Xeon), summing to 35 s.", "r²SCAN+SOC single point with band energies (11 atoms, 3×3×3 k-mesh, with a search for the band edges over many further k-points): 14 s on 16 vCPUs (Intel Xeon).", "Together these used 18 vCPU-minutes.", "Of these, the runs added for a study of the band edges with spin–orbit coupling (methods run: r²SCAN, r²SCAN+SOC) used 10 vCPU-minutes.", "A calculation may also rest on runs that weren't added for it."]}}